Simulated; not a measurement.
{"formula": "Hg(PF6)I", "space_group": "P1", "property": "spin–orbit splittings at the band edges", "method": {"name": "r²SCAN with spin–orbit coupling", "program": "dft", "known_error": "In our tests on 11 semiconductors with no atom heavier than tellurium, r²SCAN's split-off energies were typically 5% under the measured ones (in Carrier and Wei, arXiv:cond-mat/0403409), while its gaps are usually too narrow, and its spin splittings have had only one test against measurement (Sakano et al., arXiv:1205.3005)."}, "notes": ["The bands, and so the gap, were made self-consistent with spin–orbit coupling, with no atom moved.", "Coordinates of k are in the reciprocal axes of the conventional cell.", "The remaining notes are on the crystal's structure and ground state.", "The gap of a halide in r²SCAN+rVV10 is typically 25 to 35% too narrow, by our tests."], "caution": "The crystal's structure or ground state is in some doubt; see the notes after the results.", "structure": {"cell": {"a": 4.76, "b": 5.181, "c": 6.275, "alpha": 92.76, "beta": 89.99, "gamma": 80.29}, "sites": [["Hg", "1a", 0, 0, 0], ["P", "1a", 0.982, 0.5623, 0.3641], ["I", "1a", 0.4863, 0.0781, 0.8111], ["F", "1a", 0.1112, 0.629, 0.5911], ["F", "1a", 0.1672, 0.2702, 0.3533], ["F", "1a", 0.2443, 0.6683, 0.2444], ["F", "1a", 0.7233, 0.4612, 0.4727], ["F", "1a", 0.8015, 0.859, 0.3579], ["F", "1a", 0.856, 0.5023, 0.1257]], "relaxed_in": "r²SCAN+rVV10", "starting_structure": "a calculated one from the Alexandria database"}, "values": {"r²SCAN_gap_without_the_coupling_eV": 2.07, "r²SCAN_gap_with_the_coupling_eV": 2.0, "valence_top_at": "near k = (0.46, 0, −0.08)", "conduction_bottom_at": "near k = (0.02, 0, 0)", "valence_spin_splitting_meV": 22, "valence_spin_splitting_coefficient_α_eV_Å": 0.17, "conduction_spin_splitting_meV": 47, "conduction_spin_splitting_coefficient_α_eV_Å": 0.85}, "ground_state": {"method": "r²SCAN+rVV10", "program": "dft", "energy_above_hull_meV_per_atom": 0, "magnetic_order": "none"}, "notes_on_the_results": {"notes": ["Without the coupling, neither edge is a threefold level that lies clear of the other bands, so no split-off energy is given.", "Spins at the valence edge: the band's two branches lie 22 meV apart. The edge lies 0.100 Å⁻¹ from the zone-boundary point k = (0.5, 0, 0), where time reversal makes them meet, and 5.9 meV higher than the band there. Near that point they part by 2αk, with a linear coefficient α of 0.17 eV Å roughly along [1 0 0] and 0.05 across it. The edge's offset is partly in a direction with less splitting, and parts the levels only as 0.065 Å⁻¹ would at the largest α. The spins mix Rashba's pattern with a radial one. Their component along any one axis makes up at most 85% of their squared length, with each direction of k weighted by its splitting squared. Rashba's pattern makes up 16% of the spins' squared length, with the same weights.", "Spins at the conduction edge: the band's two branches lie 47 meV apart. The edge lies 0.028 Å⁻¹ from Γ, where time reversal makes them meet, and 8.6 meV lower than the band there. Near Γ they part by 2αk, with a linear coefficient α of 0.85 eV Å along [1 0 0], 0.16 roughly along [0 2 1], and next to nothing at right angles to both. The spins keep mostly to one axis, roughly along [1 −3 −1]. Their component along it makes up 96% of their squared length, with each direction of k weighted by its splitting squared. Rashba's pattern makes up 69% of the spins' squared length, with the same weights.", "The remaining notes are on the crystal's structure and ground state.", "The crystal's relaxation moved far from the starting structure."]}, "run_times": {"this_property": ["r²SCAN single point (9 atoms, 60 k-points): 12 s on 4 vCPUs (Intel Xeon).", "r²SCAN single point (9 atoms, 240 k-points): 11 s on 16 vCPUs (Intel Xeon).", "r²SCAN single point with band energies (9 atoms, 60 k-points, bands at 230 k-points): 11 s on 16 vCPUs (AMD EPYC).", "r²SCAN single point with band energies, 2 runs (9 atoms, 60 k-points): 9 s (bands at 15 k-points) and 11 s (bands at 38 k-points) on 4 vCPUs (Intel Xeon).", "r²SCAN+SOC single point with band energies (9 atoms, 60 k-points, with a search for the band edges over many further k-points): 26 s on 16 vCPUs (AMD EPYC).", "Together these used 15 vCPU-minutes."]}}